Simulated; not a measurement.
{"formula": "La2B3C2", "space_group": "Cmmm", "property": "optical response and colour of a metal", "method": {"name": "r²SCAN", "program": "dft", "known_error": "In our tests on 21 metals, its reflectance near 633 nm missed the measured one by 4 percentage points in the median, but by 19 to 28 in copper, TiN and AuAl₂, and in an earlier test by 38 in VN."}, "notes": ["The spectrum is that of independent particles, without local fields or spin–orbit coupling. The free electrons' damping isn't calculated, but taken as 0.1 eV. The transitions between bands are smeared by 0.1 eV, and their lifetimes, which would smooth peaks and dips, are left out.", "A reflectance is a flat surface's at normal incidence, and the colour is that of its mirror reflection in daylight. They and ε are means over polarisations. The film is free-standing and has that mean ε, and the sunlight is AM1.5G. The sphere is far smaller than the wavelength, and a value for a range is a mean over photon energy. The dip is the lowest clear local minimum from 390 to 750 nm, and its place is only rough.", "r²SCAN misplaces the f levels of La, so the transitions from or to them are unreliable.", "The lowest plasmon is taken as the first energy at which ε₁ rises through zero with an ε₂ under 2, or under 5 if that zero is sharp. The strongest peak of energy loss can lie far higher. Over 8 eV ε₁ often grazes zero, so the plasmon can be many eV wide, and another zero could have counted. Its energy hasn't been tested against measurement."], "caution": "The crystal's structure or ground state is in some doubt; see the notes after the results.", "structure": {"cell": {"a": 3.577, "b": 13.728, "c": 4.012}, "sites": [["La", "4i", 0, 0.131, 0], ["B", "2c", 0.5, 0, 0.5], ["B", "4j", 0, 0.2841, 0.5], ["C", "4j", 0, 0.3952, 0.5]], "relaxed_in": "r²SCAN", "starting_structure": "a calculated one, made by putting other elements into a structure from the Materials Project or the Crystallography Open Database and relaxing it with the learned potential PET-OMat"}, "values": {"unscreened_plasma_energy_of_free_electrons_eV": 4.26, "least_unscreened_plasma_energy_over_polarisations_eV": 3.67, "polarisation_of_plasmon_and_onset": "along b", "lowest_plasmon_eV": 13.34, "interband_onset_eV": null, "reflectance_percent": {"450 nm": 39, "550 nm": 37, "633 nm": 38, "650 nm": 39}, "permittivity_at_633_nm": {"ε1": 1.5, "ε2": 10}, "dip_in_reflectance": {"wavelength_nm": 570, "reflectance_percent": 37}, "interband_ε2": {"0.5 eV": 23, "0.75 eV": 10, "1 eV": 9.4, "1.25 eV": 15, "1.5 eV": 14, "2 eV": 10, "3 eV": 7.3, "5 eV": 5.2}, "colour_CIELAB": {"L*": 68, "a*": 0, "b*": -3, "C*": 3}, "sunlight_absorbed_by_an_opaque_piece_percent": 53, "daylight_through_a_10_nm_film_percent": 39, "width_of_hyperbolic_range_eV": 0.0, "absorption_of_a_small_sphere_in_water_um2_per_um3": {"400 to 700 nm": 17, "700 to 1350 nm": 10}, "mean_interband_ε2_from_800_to_2500_nm": 13}, "ground_state": {"method": "r²SCAN", "program": "dft", "energy_above_hull_meV_per_atom": 45, "magnetic_order": "none"}, "notes_on_the_results": {"notes": ["The free electrons' plasma energy is 4.26 eV (3.7 along a, 5.2 along b and 3.7 along c). The plasmon is given for light polarised along b, where the crystal conducts best. That polarisation's ε₁ first rises through zero at 1.11 eV, but with an ε₂ of 20 that is too damped to count as a plasmon. The lowest zero that is sharp, or has little loss, is the plasmon at 13.34 eV.", "Up to 8 eV, the mean ε₂ of the transitions between bands has local peaks of 16 at 1.4 eV and 7.6 at 6.2 eV. For light polarised along b, the ε₂ of the transitions between bands is already over 1 at 0.3 eV, the lowest energy that is looked at, so no onset is given. A clear window, in which it stays under 1 just above the plasmon, is looked for only where the plasmon lies under 5 eV.", "At 633 nm, by axis, ε is 3.6 + 6.2i along a, −0.94 + 17i along b and 1.9 + 8.3i along c. Depending on the polarisation, it reflects 28% along a, 52% along b and 35% along c, a contrast of 24 points.", "The absorption of a small sphere of it in water has no strong, clear peak between 0.5 and 5 eV, but rises to 46 μm² per μm³ by 5 eV. The sphere's plasmon needs ε₁ near −3.5 and a small ε₂.", "From 2.29 eV to 4.08 eV, ε₁ is negative for one polarisation and positive for another, and that is the widest of several such stretches. But to count as hyperbolic it has to be larger in size than ε₂ in both, and no such range is 0.05 eV wide. Within that stretch it comes nearest at 2.96 eV, where ε is 4.8 + 6.5i along a, −6.3 + 9.1i along b and 4.9 + 6.2i along c.", "The remaining notes are on the crystal's structure and ground state.", "Another structure of this formula, one from Alexandria in space group P2/m, lies 9 meV per atom below the crystal."]}, "run_times": {"this_property": ["r²SCAN single point with independent-particle optics (7 atoms, 576 k-points, 76 bands, k·p interpolation between the k-points): 58 s on 4 vCPUs (AMD EPYC)."]}}